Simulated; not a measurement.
{"property": "binding energies and charge levels of a defect pair", "host": "diamond", "formula": "C", "space_group": "Fd-3m", "defect": "O on a site of C next to an interstitial C", "symbol": "O_C–C_i", "method": "The defects' values and the gaps are calculated by DFT, and not measured. The main ones are the hybrid HSE06's, with r²SCAN's beside them where those were obtained. The program is the DFT code, a plane-wave PAW code, at 420 eV, with one mean-value k-point in each supercell. In every functional the cell is held at r²SCAN's lattice, and the host's sites and the distances between them are r²SCAN's. At each charge r²SCAN relaxed many starts in the small cell (sites, bonds made or broken, spins and random moves), and the best of those in the main cell. HSE06 then relaxed the best few at the charges that might be stable, with further starts where a carrier might settle on one atom. In the main cell the lowest states' energies add r²SCAN's change from that k-point to a 2×2×2 mesh. Charged cells have Kumagai and Oba's correction (Phys. Rev. B 89, 195205), by our own code, with the static permittivity. Band edges are the perfect crystal's in the same functional, a hybrid's from a coarse mesh plus r²SCAN's change to a fine one, and they aren't shifted to the measured gap. As a check of the size, r²SCAN's lowest structures were relaxed again in the large cell. There is no spin–orbit coupling, dispersion term or vibrational energy. Each run's spin is collinear and fixed. Open shells with no net spin were tried only on dangling bonds in a covalent crystal, or where some moments had turned over by themselves. Holes on separate anions were mostly tried only with parallel spins, so their net spin is undecided.", "known_error": "Against 60 measured levels of pairs, most of them in Si and none a deep one in an oxide, this method's HSE06 missed by 0.09 eV on average and by at most 0.42, so close levels or spins may be in the wrong order, and 14 of the 60 came out metastable or at or beyond a band's edge. Against 18 measured binding energies HSE06 missed by 0.21 eV on average and by at most 0.74, nearly always binding too strongly. Other functionals' values weren't checked against measurements. Levels in wide-gap oxides and nitrides are probably less sure, since they move with the share of exact exchange. The large cell moved about 95% of r²SCAN's levels and bindings by 0.09 eV or less, though it tends to move a layered host's further. Searching 61 defects again, with three times the random moves, found a lower state in HSE06 for 5 of them, by 0.2 to 0.5 eV, and at 7 of 183 stable charges.", "definitions": "The two parts are nearest neighbours of their kinds of site, and an interstitial lies beside its partner or on an atom beside it. A binding energy is the separate parts' energy less the pair's, so it's positive where they attract. At a fixed charge the parts share it in the cheapest way that their counted states allow, which may leave a hole (h⁺) or an electron (e⁻) to the crystal. At a given Fermi level each has its own stable charge, and electrons come and go at that level. A neutral defect is the lowest of its neutral state and its charged ones with their carriers given to the crystal, at the band's edge or self-trapped. Each charge has the lowest sites, shape and spin that were found for it, so a level may join states on unlike sites. Levels are thermodynamic. Stable charges, structures and unlabelled values are HSE06's. A level at or just beyond an edge is of a localised state, and may lie inside the real gap, above all where HSE06's is too narrow. Another functional's values are for the same charges, from its own valence band, and may lie outside its own gap. They're left out where no such state was obtained in it, or its lowest isn't counted. A state isn't counted if a carrier has over 30% of its weight spread on the far half of the atoms, so shallow, hydrogen-like levels are missing, and such a donor or acceptor shows as charged across the gap. Nor is one in which the host breaks down at an extreme charge, by joining its anions with more holes than the parts bring or by further atoms leaving their sites, though most that have a milder charge's shape do count, as do most pairs with v_O at +2. Such states weren't searched in full. A state's energy is its cell's less the perfect cell's, with its electrons exchanged at the valence band's top and no reservoir for its atoms. Its nearest atoms are in Å from its middle. An atom's moment is the spin in its share of the cell, which can be a neighbour's dangling bond's. A small v is a vacancy.", "notes_with_values_in_HSE06_unless_they_name_another_method": ["Some of these results are doubtful; see the notes after them."], "band_gap_eV": {"HSE06": 5.3, "r2SCAN": 4.36}, "binding_energies": {"at_fixed_charge": [{"reaction": "O_C(0) + C_i(0) → O_C–C_i(0)", "binding_eV": {"HSE06": 9.61, "r2SCAN": 9.1, "r2SCAN_in_the_large_cell": 9.07}}], "by_fermi_level_in_HSE06": [{"fermi_level": "the valence band's top", "reaction": "O_C(+2) + C_i(+1) + 3 e⁻ → O_C–C_i(0)", "binding_eV": {"HSE06": 6.11}}, {"fermi_level": "mid-gap", "reaction": "O_C(0) + C_i(0) → O_C–C_i(0)", "binding_eV": {"HSE06": 9.61}}, {"fermi_level": "the conduction band's bottom", "reaction": "O_C(-2) + C_i(-2) → O_C–C_i(0) + 4 e⁻", "binding_eV": {"HSE06": 7.18}}], "between_neutral_defects_in_HSE06": {"binding_eV": {"HSE06": 9.61}, "with_their_carriers_in_the_crystal": []}}, "stable_charges_in_HSE06": [0], "charge_transition_levels": [], "parts_alone": {"O_C": {"stable_charges_in_HSE06": [2, 1, 0, -1, -2], "charge_transition_levels": [{"transition": "(+2/+1)", "above_valence_band_eV": {"HSE06": 0.33, "r2SCAN": -0.09, "r2SCAN_in_the_large_cell": -0.11}, "below_conduction_band_in_HSE06_eV": 4.97}, {"transition": "(+1/0)", "above_valence_band_eV": {"HSE06": 2.07, "r2SCAN": 1.52, "r2SCAN_in_the_large_cell": 1.51}, "below_conduction_band_in_HSE06_eV": 3.23}, {"transition": "(0/-1)", "above_valence_band_eV": {"HSE06": 4.11, "r2SCAN": 3.53, "r2SCAN_in_the_large_cell": 3.51}, "below_conduction_band_in_HSE06_eV": 1.19}, {"transition": "(-1/-2)", "above_valence_band_eV": {"HSE06": 5.18, "r2SCAN": 4.61, "r2SCAN_in_the_large_cell": 4.56}, "below_conduction_band_in_HSE06_eV": 0.12}]}, "C_i": {"stable_charges_in_HSE06": [1, 0, -1, -2], "charge_transition_levels": [{"transition": "(+1/0)", "above_valence_band_eV": {"HSE06": 1.1, "r2SCAN": 0.59, "r2SCAN_in_the_large_cell": 0.58}, "below_conduction_band_in_HSE06_eV": 4.21}, {"transition": "(0/-1)", "above_valence_band_eV": {"HSE06": 4.23, "r2SCAN": 3.67, "r2SCAN_in_the_large_cell": 3.65}, "below_conduction_band_in_HSE06_eV": 1.08}, {"transition": "(-1/-2)", "above_valence_band_eV": {"HSE06": 5.27, "r2SCAN": 4.73, "r2SCAN_in_the_large_cell": 4.67}, "below_conduction_band_in_HSE06_eV": 0.03}]}}, "states": [{"method": "HSE06, with r²SCAN's change to the finer mesh in its energy", "charge": 2, "stable_for_fermi_levels_eV": null, "net_spin_μB": 0, "structure": "One O lies 0.68 Å from a 4-fold site of C, with 3 C at 1.26 to 1.46 Å. Of the host's other atoms, these have drawn apart: C–C from 1.54 to 2.21 Å and C–C from 1.54 to 2.21 Å.", "energy_eV": {"HSE06": -556.023}, "of_which_Kumagai_Oba_correction_eV": 1.361}, {"method": "HSE06, with r²SCAN's change to the finer mesh in its energy", "charge": 1, "stable_for_fermi_levels_eV": null, "net_spin_μB": 1, "structure": "One O lies 0.67 Å from a 4-fold site of C, with 3 C at 1.27 to 1.44 Å. Of the host's other atoms, these have drawn apart: C–C from 1.54 to 2.20 Å and C–C from 1.54 to 2.21 Å. Its largest moments, in μB, are 0.67 on C.", "energy_eV": {"HSE06": -556.754}, "of_which_Kumagai_Oba_correction_eV": 0.392}, {"method": "HSE06, with r²SCAN's change to the finer mesh in its energy", "charge": 0, "stable_for_fermi_levels_eV": [0.0, 5.3], "net_spin_μB": 0, "structure": "One O lies 0.88 Å from a 4-fold site of C, with 2 C at 1.26 Å. Of the host's other atoms, these have drawn apart: C–C from 1.54 to 2.37 Å.", "energy_eV": {"HSE06": -557.472}, "of_which_Kumagai_Oba_correction_eV": 0, "nearest_atoms": ["O 0.00 0.00 0.00", "C -0.37 -0.68 1.00", "C 0.99 0.69 -0.37", "C -1.17 -1.48 -0.05", "C -0.05 1.49 -1.16", "C 1.75 -0.38 -1.11", "C -1.11 0.38 1.76"]}], "search": {"charges_tried": [-2, -1, 0, 1, 2, 3, 4], "r2SCAN_relaxations_in_the_small_cell": 364, "r2SCAN_relaxations_in_the_main_cell": 23, "HSE06_relaxations": 5}, "host_crystal": {"lattice": "relaxed in r²SCAN", "primitive_cell_Å": ["0.0000 1.7800 -1.7800", "-1.7800 -1.7800 0.0000", "0.0000 1.7800 1.7800"], "atoms_Å": ["C -1.3350 0.4450 -1.3350", "C -0.4450 1.3350 1.3350"], "static_permittivity_in_r2SCAN_xx_yy_zz": [5.8, 5.8, 5.8], "supercells": {"small": {"atoms": 96, "nearest_image_Å": 8.7}, "main": {"atoms": 216, "nearest_image_Å": 10.7, "matrix": [[-3, 0, 3], [-3, 0, -3], [-3, -6, -3]], "k_point": [0.23, -0.23, -0.25]}, "large": {"atoms": 512, "nearest_image_Å": 14.2}}}, "notes_on_the_results": {"notes_with_values_in_HSE06_unless_they_name_another_method": ["O_C(0) has another spin within 0.1 eV, so its spin is undecided.", "C_i(0) has another spin within 0.1 eV, so its spin is undecided."]}, "run_times": ["search of many r²SCAN relaxations, four at a time, in the small cell, 12 runs (96 to 97 atoms): 405 to 778 s each on 16 vCPUs (AMD EPYC, Intel Xeon).", "r²SCAN relaxation, in the main cell, 24 runs: 19 to 141 s each on 8 vCPUs (AMD EPYC, Intel Xeon).", "HSE06 band edges, in the primitive cell (2 atoms): 8 s on 32 vCPUs (AMD EPYC).", "r²SCAN band edges, in the primitive cell, 2 runs (2 atoms): 6 to 27 s each on 32 vCPUs (AMD EPYC).", "HSE06 relaxation, in the main cell, 6 runs: 4 to 9 s each on one H100.", "r²SCAN single point, in the main cell on 2×2×2 k-points, 12 runs: 31 to 117 s each on 16 vCPUs (AMD EPYC, Intel Xeon).", "r²SCAN single point, in the main cell, 5 runs: 16 to 52 s each on 8 vCPUs (AMD EPYC, Intel Xeon).", "r²SCAN relaxation, in the large cell: 44 s on 32 vCPUs (AMD EPYC).", "r²SCAN relaxation, in the large cell, 2 runs: 5 to 6 s each on one H100."]}